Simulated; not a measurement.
{"formula": "Sc2CoRh", "space_group": "P4/mmm", "property": "relaxed structure and formation energy", "method": {"name": "r²SCAN", "program": "dft", "known_error": "On magnetic metals in our tests, it missed measured formation enthalpies by 0.08 eV per atom and volumes by 2% on average. Its competing phases and elements may have used any of our builds. Put on one zero, their energies agreed within 0.13 meV per atom in nine of ten, but about one magnetic run in fifty ended in another state."}, "notes": ["A learned potential took the relaxation's first steps, and DFT finished it. No distortion of lower symmetry was looked for, except any that an order of spins or orbitals brings, so the crystal may be unstable against one.", "The hull is built from a list of measured and predicted phases of these elements, in the same method. Most of those were relaxed by a learned potential and then loosely by DFT, which in a few left the potential's cell as it was.", "In our tests the cohesive energies of 22 transition metals missed by 0.4 eV per atom on average, and a compound carries its elements' errors in proportion.", "The states at the Fermi level are averaged over about 0.1 eV.", "The formation energy is relative to hcp Sc (ferromagnetic in r²SCAN, unlike the real metal; the moments lower that metal by about 40 meV per Sc atom), ferromagnetic fcc Co (lower in r²SCAN than its usual form) and fcc Rh.", "r²SCAN puts the magnetic metals Cr, Fe and Co too low in energy beside many of their compounds, so one that has been made can seem unstable, most of all where that element is among its competing phases. In our tests, the formation energies of CoSb, Co₂P, Zr₂Co, HfCo₂, FeGe, FeSi and Cr₃Si lay about 0.1 to 0.2 eV per atom above measured ones, but those of Pt's alloys with Cr or Fe (CrPt₃, FePt, FePt₃ and Fe₃Pt) lay about as far below.", "r²SCAN can give a metal moments that are too large, or that the real one lacks, and can choose the wrong order."], "caution": "Some of these results are doubtful; see the notes after them.", "values": {"formation_energy_eV_per_atom": -0.69, "energy_above_hull_meV_per_atom": 0, "cohesive_energy_eV_per_atom": 5.25, "band_gap_eV": 0.0, "states_at_fermi_level_per_eV_per_atom": 0.32, "unenhanced_sommerfeld_coefficient_mJ_per_K2_per_mol_of_atoms": 0.75, "density_g_per_cm3": 6.52, "volume_Å3_per_atom": 16.03, "magnetic_order": "ferromagnetic", "kind_of_order_is_decided_in_this_method": true, "net_moment_μB_per_formula_unit": 0.32, "dimensions_of_bonding": 3, "is_polar": false, "nearest_neighbours_Å": {"Sc–Co": 2.73, "Sc–Rh": 2.78}, "neighbours": {"Sc": "4 Co at 2.73 Å, 4 Rh at 2.78 Å and 6 Sc (1 at 3.11, 4 at 3.17 and 1 at 3.28 Å)", "Co": "8 Sc at 2.73 Å, 4 Co at 3.17 Å and 2 Rh at 3.19 Å", "Rh": "8 Sc at 2.78 Å, 4 Rh at 3.17 Å and 2 Co at 3.19 Å"}, "lowest_mixture_of_other_formulas": [{"formula": "Sc3CoRh2", "space_group": "P4/mmm", "share_of_atoms": 0.5, "formation_energy_eV_per_atom": -0.818, "structure_is_from": "Alexandria"}, {"formula": "Sc3Co2Rh", "space_group": "P4/mmm", "share_of_atoms": 0.5, "formation_energy_eV_per_atom": -0.557, "structure_is_from": "OQMD"}], "energy_above_that_mixture_meV_per_atom": -2}, "structure": {"cell": {"a": 3.168, "c": 6.388}, "sites": [["Sc", "2g", 0, 0, 0.2435], ["Co", "1c", 0.5, 0.5, 0], ["Rh", "1d", 0.5, 0.5, 0.5]], "relaxed_in": "r²SCAN", "before_relaxation": {"source": "a calculated one from the Alexandria database", "space_group": "P4/mmm", "cell": {"a": 3.16, "c": 6.429}, "sites": [["Sc", "2g", 0, 0, 0.2404], ["Co", "1c", 0.5, 0.5, 0], ["Rh", "1d", 0.5, 0.5, 0.5]]}}, "notes_on_the_results": {"notes": ["Learned potentials relaxed some other structures of this formula and put them higher, and DFT didn't calculate them, so one may still be lower. The nearest is in space group Fm-3m, and is estimated to lie about 25 meV per atom higher.", "The relaxed crystal is itself among the listed phases, one from Alexandria."]}, "run_times": {"relaxation_and_ground_state": ["The learned potential PET-OMat, first guess at the structure, which DFT may not use (4 atoms): 9 s on 4 vCPUs (Intel Xeon).", "r²SCAN single point, 11 runs: from 6 s (4 atoms, 648 k-points, light settings) to 35 s (16 atoms, 162 k-points, spin-polarised, light settings) on 4 vCPUs (AMD EPYC), summing to 3.0 min.", "r²SCAN single point, 4 runs (spin-polarised): from 16 s (16 atoms, 192 k-points, light settings) to 39 s (16 atoms, 900 k-points) on 16 vCPUs (AMD EPYC), summing to 91 s.", "r²SCAN relaxation (4 atoms, 576 k-points, spin-polarised, 5 steps): 22 s on 4 vCPUs (AMD EPYC).", "r²SCAN relaxation, 8 runs (spin-polarised): from 11 s (8 atoms, 288 k-points, 5 steps) to 59 s (16 atoms, 900 k-points, 4 steps) on 16 vCPUs (AMD EPYC), summing to 3.5 min.", "r²SCAN single point with band energies (4 atoms, 3,600 k-points, bands at 306 k-points, spin-polarised): 13 s on 16 vCPUs (AMD EPYC).", "Together these used 98 vCPU-minutes."]}}